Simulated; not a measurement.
{"title": "On α-AlF₃(01-12) with one added AlF₃ unit, one Al atom takes 1 NMe₂ in exchange for the surface's halide", "sort": "ligand exchange", "process": "A model of a step in thermal atomic layer etching. Materials and reagents are varied systematically, so this pair needn't be a known or workable etch.", "surface": "α-AlF₃(01-12) with one added AlF₃ unit. The reacting atom is the added Al. It starts with 5 F as neighbours, of which 1 F is terminal.", "notation": "Each energy is that of its equation's right side less the left, so it's negative where energy is released. What isn't in square brackets is a gas. NMe₂ is dimethylamide.", "series": [{"series": "On fluorides and fluorinated surfaces, a metal atom takes 1 NMe₂ in exchange for the surface's halide", "what_changes": "the surface", "here": "α-AlF₃(01-12) with one added AlF₃ unit"}, {"series": "On surfaces of AlF₃, a metal atom takes 1 NMe₂ in exchange for the surface's halide", "what_changes": "the face or the site", "here": "α-AlF₃(01-12) with one added AlF₃ unit"}, {"series": "On α-AlF₃(01-12) with one added AlF₃ unit, one Al atom takes 1 of an anionic ligand in exchange for the surface's halide", "what_changes": "the ligand", "here": "NMe₂"}, {"series": "On α-AlF₃(01-12) with one added AlF₃ unit, one Al atom takes one NMe₂ after another", "what_changes": "their number", "here": 1}], "method": {"slab": "The slab was cut from the crystal, at r²SCAN+rVV10's lattice, as a stoichiometric and nonpolar one whose ending the learned potential PET-MAD chose. Both its sides were relaxed in r²SCAN+rVV10 before its lowest atoms were held. One formula unit was then put on top, in the lowest place that the potential found, as a model of a rough surface. For this record DFT relaxed all but the 56 held atoms of the slab's 196 (Al₄₉F₁₄₇), in a periodic cell of 13.87 by 13.87 Å at 88° (1.92 nm²) that is 32.5 Å high.", "dft": "Plane-wave PAW DFT in our DFT code, with a cutoff of 570 eV (around which the plane waves fade out), the Γ point alone, Gaussian smearing of 0.02 eV and a dipole correction. Each gas is one molecule in a box, at the same cutoff. Structures were converged on r²SCAN+rVV10's own forces, to 0.03 eV/Å unless a doubt says otherwise, by our optimiser, in which a learned potential only chooses the next point. Each energy is then a single point with a search for lower electronic states, magnetic ones included. The values in HSE06-D3(BJ), rev-vdW-DF2, RPBE and ωB97M-V are such single points on r²SCAN+rVV10's structures, and not those methods' own minima or saddles. RPBE has no dispersion term, so can put a state that dispersion binds, as it does a large adsorbed molecule, far too high.", "search": "Each changed surface was searched with the potential PET-MAD-S 1.6, learned from r²SCAN without spin, with D3(BJ) added, in 144 to 480 relaxations from random starts, short hot dynamics, ligands placed anew and hops of anions. Only forms in which every ligand is whole and bonded to the reacting atom, and no other metal atom has moved by over 1.6 Å, were counted. Those counts include a deeper search, from new starts and with more moves of anions, for the surface without its Al atom and 3 F. The vacancy was also searched without the limit on moves, which gained 0.1 eV at most. Molecules' shapes and spins were searched with the learned potential OrbMol-v2. DFT relaxed the lowest one or few of each, and its own lowest is given. A lower form may exist.", "crystal": "The bulk crystal is AlF₃ in the space group R-3c, relaxed in r²SCAN+rVV10, with a 5×5×5 mesh of k-points."}, "known_errors": ["This sort missed our check against the temperatures at which chlorosilanes and TiCl₄ begin to etch fluoride powders, which tests only an order. Over 17 cases, the energy of an atom's whole removal from one flat face in r²SCAN+rVV10 put 28 of 38 like pairs (74%) in the measured order, where the mark was 75% and chance gives 50%. Those cases rest on seven slabs, and no other ligand or sort of surface was tested.", "A search with twice the effort and another seed led DFT to a form of one of the changed surfaces over 0.1 eV lower in 11 of 46 repeated cases (by up to 1.33 eV). Those repeats were made without any deeper search. On halides, slabs with 1.5 to 2.1 times the atoms changed 12 cases' energies by 0.076 eV on average (2.1% of their mean size), and by at most 0.22. VASP, on the same structures and where it found the same total moments, changed 26 cases' energies by 0.035 eV on average (1.3% of their mean size), and by at most 0.18. A finer k-mesh changed 24 cases' energies by 0.007 eV on average (0.2% of their mean size), and by at most 0.08.", "With two or more ligands on the atom, one search alone can miss a far lower form. ", "Molecules and crystals passed our check of the changes between like cases, against measured or tabulated enthalpies, which include the vibrations that these energies lack. r²SCAN+rVV10's mean errors, with their shares of the enthalpies' mean size, were 0.17 eV (5%) for 19 sublimations of halides, 0.10 eV (9%) for 13 gaseous dimers and adducts, 0.31 eV (33%) for 9 gas reactions that each exchange two to four F for Cl (half of it from InF₃ alone) and 0.33 eV (35%) for 4 reactions that form gaseous acetylacetonates. In the first two groups its values mostly lie above the enthalpies. On r²SCAN+rVV10's structures the four shares were 4, 8, 50 and 52% in HSE06-D3(BJ); 11, 10, 39 and 46% in rev-vdW-DF2; 43, 42, 41 and 53% in RPBE; 4, 5, 35 and 24% in ωB97M-V.", "Energies are electronic ones, extrapolated to no smearing, with no zero-point, thermal or entropy terms and no spin–orbit coupling. They hold for this slab and coverage, and the slab's size wasn't varied for this case.", "These are differences between minima. No barrier was calculated, nor any decomposition of the ligands, and each gas is the one written molecule, though some would condense or form larger ones."], "values": [{"quantity": "energy to take up the last ligand from its acid", "definition": "[the starting surface] + HNMe₂ → [the surface with 1 NMe₂ on its Al atom and 1 F fewer] + HF", "eV": {"r²SCAN+rVV10": 0.37, "HSE06-D3(BJ)": 0.32, "rev-vdW-DF2": 0.32, "RPBE": 0.93, "ωB97M-V": 0.28}, "agreement": "The 4 methods with dispersion agree on the sign, and span 0.09 eV, or 24% of r²SCAN+rVV10's value. RPBE, without dispersion, has the same sign as r²SCAN+rVV10."}, {"quantity": "energy for the atom to leave with its ligands", "definition": "[the surface with 1 NMe₂ on its Al atom and 1 F fewer] → [the surface without its Al atom and 3 F] + AlF₂(NMe₂)", "eV": {"r²SCAN+rVV10": 4.04, "HSE06-D3(BJ)": 3.71, "rev-vdW-DF2": 3.37, "RPBE": 1.8, "ωB97M-V": 3.91}, "agreement": "The 4 methods with dispersion agree on the sign, and span 0.67 eV, or 17% of r²SCAN+rVV10's value. RPBE, without dispersion, has the same sign as r²SCAN+rVV10."}, {"quantity": "energy for the atom to leave as its plain halide", "definition": "[the starting surface] → [the surface without its Al atom and 3 F] + AlF₃", "eV": {"r²SCAN+rVV10": 3.51, "HSE06-D3(BJ)": 3.19, "rev-vdW-DF2": 2.85, "RPBE": 1.82, "ωB97M-V": 3.32}, "agreement": "The 4 methods with dispersion agree on the sign, and span 0.66 eV, or 19% of r²SCAN+rVV10's value. RPBE, without dispersion, has the same sign as r²SCAN+rVV10."}, {"quantity": "energy of the whole removal from this site", "definition": "[the starting surface] + HNMe₂ → [the surface without its Al atom and 3 F] + AlF₂(NMe₂) + HF", "eV": {"r²SCAN+rVV10": 4.4, "HSE06-D3(BJ)": 4.02, "rev-vdW-DF2": 3.7, "RPBE": 2.74, "ωB97M-V": 4.18}, "agreement": "The 4 methods with dispersion agree on the sign, and span 0.70 eV, or 16% of r²SCAN+rVV10's value. RPBE, without dispersion, has the same sign as r²SCAN+rVV10."}, {"quantity": "energy of the whole removal from the bulk crystal", "definition": "[one Al atom's share of the bulk crystal] + HNMe₂ → AlF₂(NMe₂) + HF", "eV": {"r²SCAN+rVV10": 4.32, "HSE06-D3(BJ)": 3.97, "rev-vdW-DF2": 3.67, "RPBE": 2.73, "ωB97M-V": 4.12}, "agreement": "The 4 methods with dispersion agree on the sign, and span 0.65 eV, or 15% of r²SCAN+rVV10's value. RPBE, without dispersion, has the same sign as r²SCAN+rVV10."}, {"quantity": "dimerisation energy of the product", "definition": "2 AlF₂(NMe₂) → (AlF₂(NMe₂))₂", "eV": {"r²SCAN+rVV10": -3.12, "HSE06-D3(BJ)": -2.99, "rev-vdW-DF2": -2.79, "RPBE": -2.22, "ωB97M-V": -3.02}, "agreement": "The 4 methods with dispersion agree on the sign, and span 0.33 eV, or 11% of r²SCAN+rVV10's value. RPBE, without dispersion, has the same sign as r²SCAN+rVV10."}, {"quantity": "energy to take up the last ligand from another reagent", "definition": "[the starting surface] + Ga(NMe₂)₃ → [the surface with 1 NMe₂ on its Al atom and 1 F fewer] + GaF(NMe₂)₂", "eV": {"r²SCAN+rVV10": -0.37, "HSE06-D3(BJ)": -0.37, "rev-vdW-DF2": -0.37, "RPBE": 0.02, "ωB97M-V": -0.42}, "agreement": "The 4 methods with dispersion agree on the sign, and span 0.05 eV, or 14% of r²SCAN+rVV10's value."}, {"quantity": "energy of the whole removal from this site by that reagent", "definition": "[the starting surface] + Ga(NMe₂)₃ → [the surface without its Al atom and 3 F] + AlF₂(NMe₂) + GaF(NMe₂)₂", "eV": {"r²SCAN+rVV10": 3.67, "HSE06-D3(BJ)": 3.34, "rev-vdW-DF2": 3.0, "RPBE": 1.83, "ωB97M-V": 3.48}, "agreement": "The 4 methods with dispersion agree on the sign, and span 0.67 eV, or 18% of r²SCAN+rVV10's value. RPBE, without dispersion, has the same sign as r²SCAN+rVV10."}], "states": {"about": "All of these are r²SCAN+rVV10's, unless a key names another method. An atom's number is its place in the cell, and a bonded neighbour is any atom within about 1.3 times the sum of the covalent radii. A slab's gap and edges are those of the whole thin slab at its k-points, surface states and underside included, so they aren't the material's own. Where a molecule has no bound empty level, its LUMO is a state of its box. The dipole is the whole cell's, and is positive where its positive end is on top. Numbers differ from state to state. Positions are those of the reacting atom, its ligands and their bonded neighbours, or of the atoms around a vacancy, with the vacuum along +z.", "each": [{"state": "the starting surface", "formula": "Al₄₉F₁₄₇", "bonded_neighbours_Å": {"Al193": "F195 1.63, F181 1.83, F196 1.84, F194 1.84, F183 1.85"}, "bonds_that_tie_it_to_the_surface_Å": {"Al193": [1.83, 1.84, 1.84, 1.85]}, "bader_charges_e": {"Al193": 2.64}, "gap_eV": {"r²SCAN+rVV10": 6.67, "HSE06-D3(BJ)": 8.11}, "band_edges_from_the_vacuum_eV": {"r²SCAN+rVV10": {"highest_filled": -9.94, "lowest_empty": -3.27}, "HSE06-D3(BJ)": {"highest_filled": -11.13, "lowest_empty": -3.02}}, "dipole_e_Å": 0.18, "positions_Å": "F181 3.50 0.83 16.38; F183 1.04 3.36 16.57; Al193 2.30 2.06 16.99; F194 1.07 0.82 16.41; F195 2.34 2.02 18.61; F196 3.59 3.25 16.41"}, {"state": "the surface with 1 NMe₂ on its Al atom and 1 F fewer", "formula": "Al₄₉C₂H₆NF₁₄₆", "other_starts_relaxed_by_dft_lie_higher_by_eV": [0.2, 0.33, 0.77], "bonded_neighbours_Å": {"Al192": "F194 1.64, F181 1.84, F193 1.88, F195 1.89, N196 1.99"}, "bonds_that_tie_it_to_the_surface_Å": {"Al192": [1.84, 1.88, 1.89]}, "ligands'_bonds_to_metal_atoms_Å": ["NMe₂: N196–Al45 1.94, N196–Al192 1.99"], "rise_from_its_starting_place_Å": 0.0, "bader_charges_e": {"Al192": 2.61, "N196": -1.53, "sum over the ligands": -0.76}, "gap_eV": {"r²SCAN+rVV10": 5.62, "HSE06-D3(BJ)": 6.65}, "band_edges_from_the_vacuum_eV": {"r²SCAN+rVV10": {"highest_filled": -8.54, "lowest_empty": -2.91}, "HSE06-D3(BJ)": {"highest_filled": -9.3, "lowest_empty": -2.66}}, "dipole_e_Å": 0.55, "positions_Å": "Al45 0.54 3.80 14.95; F181 3.52 0.84 16.35; Al192 2.32 2.08 16.99; F193 1.11 0.76 16.39; F194 2.48 1.90 18.62; F195 3.69 3.25 16.43; N196 0.92 3.49 16.83; C197 1.43 4.69 17.56; C198 -0.28 3.02 17.58; H199 1.73 4.41 18.57; H200 0.64 5.44 17.64; H201 2.29 5.13 17.06; H202 0.01 2.68 18.58; H203 -0.77 2.19 17.08; H204 -0.99 3.84 17.70"}, {"state": "HNMe₂", "formula": "C₂H₇N", "bonded_neighbours_Å": {"H1": "N2 1.01"}, "bader_charges_e": {"H1": 0.34, "N2": -1.03}}, {"state": "HF", "formula": "HF", "bonded_neighbours_Å": {"H1": "F2 0.92"}, "bader_charges_e": {"H1": 0.72, "F2": -0.72}}, {"state": "the surface without its Al atom and 3 F", "formula": "Al₄₈F₁₄₄", "bonded_neighbours_Å": {"F180": "Al35 1.66", "F192": "Al45 1.66", "Al45": "F192 1.66, F173 1.84, F169 1.84, F182 1.85, F174 1.86, F168 1.90", "Al34": "F150 1.73, F173 1.76, F149 1.76, F148 1.76, F152 1.76", "Al47": "F146 1.73, F65 1.75, F169 1.76, F145 1.76, F175 1.76", "F182": "Al16 1.76, Al45 1.85", "Al16": "F101 1.73, F102 1.75, F100 1.76, F182 1.76, F103 1.76"}, "gap_eV": {"r²SCAN+rVV10": 6.76, "HSE06-D3(BJ)": 8.2}, "dipole_e_Å": 0.0, "positions_Å": "Al16 -2.95 3.88 14.53; Al34 3.98 3.88 14.53; Al45 0.55 3.86 14.92; Al47 0.38 0.41 14.53; F180 3.59 0.81 16.50; F182 -1.21 4.09 14.41; F192 0.24 4.27 16.49"}, {"state": "AlF₂(NMe₂)", "formula": "AlC₂H₆NF₂", "bonded_neighbours_Å": {"Al1": "F2 1.64, F3 1.64, N4 1.75"}, "bader_charges_e": {"Al1": 2.54, "F2": -0.88, "F3": -0.88, "N4": -1.55}, "homo_lumo_gap_eV": {"r²SCAN+rVV10": 4.54, "HSE06-D3(BJ)": 5.19}, "positions_Å": "Al1 7.34 8.30 8.03; F2 6.17 8.47 9.17; F3 6.91 8.30 6.44; N4 9.01 8.14 8.49; C5 10.10 7.99 7.54; C6 9.47 8.13 9.87; H7 9.72 8.00 6.52; H8 10.64 7.04 7.70; H9 10.83 8.80 7.64; H10 10.18 8.95 10.06; H11 9.99 7.19 10.11; H12 8.63 8.24 10.56"}, {"state": "AlF₃", "formula": "AlF₃", "bonded_neighbours_Å": {"Al1": "F4 1.63, F3 1.63, F2 1.63"}, "bader_charges_e": {"Al1": 2.6, "F4": -0.87}}, {"state": "(AlF₂(NMe₂))₂", "formula": "Al₂C₄H₁₂N₂F₄", "bonded_neighbours_Å": {"Al1": "F3 1.65, F2 1.65, N16 1.93, N4 1.93", "Al13": "F15 1.65, F14 1.65, N4 1.93, N16 1.93"}, "bader_charges_e": {"Al1": 2.56, "Al13": 2.56, "F15": -0.88, "N16": -1.57}}, {"state": "Ga(NMe₂)₃", "formula": "GaC₆H₁₈N₃", "bonded_neighbours_Å": {"Ga1": "N11 1.81, N20 1.81, N2 1.81"}, "bader_charges_e": {"Ga1": 1.65, "N20": -1.27}}, {"state": "GaF(NMe₂)₂", "formula": "GaC₄H₁₂N₂F", "bonded_neighbours_Å": {"Ga1": "F2 1.76, N3 1.79, N12 1.79"}, "bader_charges_e": {"Ga1": 1.75, "F2": -0.75, "N12": -1.28}}]}, "run_times": ["r²SCAN+rVV10 relaxation in our DFT code, with the learned potential PET-MAD choosing the steps, 7 runs (192 to 204 atoms): 78 to 403 s each on 16 vCPUs (AMD EPYC, Intel Xeon).", "r²SCAN+rVV10 single point in our DFT code, with a search for lower electronic states, 7 runs (192 to 204 atoms): 101 to 156 s each on 16 vCPUs (AMD EPYC).", "search for low forms with the learned potential PET-MAD and D3(BJ), 5 runs (192 to 204 atoms): 1,987 to 7,269 s each on 16 vCPUs (AMD EPYC).", "search for low forms with the learned potential PET-MAD and D3(BJ) (196 atoms): 4,768 s on 32 vCPUs (AMD EPYC).", "rev-vdW-DF2 single point in our DFT code, with a search for lower electronic states, 4 runs (192 to 204 atoms): 75 to 121 s each on 16 vCPUs (AMD EPYC).", "RPBE single point in our DFT code, with a search for lower electronic states, 4 runs (192 to 204 atoms): 63 to 103 s each on 16 vCPUs (AMD EPYC, Intel Xeon).", "HSE06-D3(BJ) single point in our DFT code, with a search for lower electronic states, 2 runs (196 to 204 atoms): 17 to 20 s each on one H200.", "ωB97M-V single point in our DFT code, with a search for lower electronic states, 2 runs (196 to 204 atoms): 51 to 52 s each on one H200.", "search for a molecule's low forms with the learned potential OrbMol-v2, 7 runs (2 to 28 atoms): 16 to 105 s each on 8 vCPUs (AMD EPYC, Intel Xeon).", "r²SCAN+rVV10 relaxation of a molecule in our DFT code, with the learned potential OrbMol-v2 choosing the steps, 7 runs (2 to 28 atoms): 12 to 39 s each on 16 vCPUs (AMD EPYC).", "r²SCAN+rVV10 single point of a molecule in our DFT code, with a search for lower electronic states, 4 runs (2 to 12 atoms): 29 to 39 s each on 8 vCPUs (AMD EPYC).", "rev-vdW-DF2 single point of a molecule in our DFT code, with a search for lower electronic states, 4 runs (2 to 12 atoms): 18 to 26 s each on 8 vCPUs (AMD EPYC).", "RPBE single point of a molecule in our DFT code, with a search for lower electronic states, 4 runs (2 to 12 atoms): 9 to 16 s each on 8 vCPUs (AMD EPYC).", "HSE06-D3(BJ) single point of a molecule in our DFT code, with a search for lower electronic states, 3 runs (2 to 10 atoms): 19 to 29 s each on 8 vCPUs (AMD EPYC).", "ωB97M-V single point of a molecule in our DFT code, with a search for lower electronic states, 3 runs (2 to 10 atoms): 63 to 83 s each on 8 vCPUs (AMD EPYC).", "HSE06-D3(BJ) single point in our DFT code, with a search for lower electronic states, 2 runs (192 atoms): 418 to 428 s each on 16 vCPUs (AMD EPYC).", "ωB97M-V single point in our DFT code, with a search for lower electronic states, 2 runs (192 atoms): 1,727 to 2,219 s each on 16 vCPUs (AMD EPYC).", "HSE06-D3(BJ) single point of a molecule in our DFT code, with a search for lower electronic states, 4 runs (12 to 28 atoms): 10 to 15 s each on one H200.", "ωB97M-V single point of a molecule in our DFT code, with a search for lower electronic states, 3 runs (12 to 28 atoms): 15 to 29 s each on one H200.", "r²SCAN+rVV10 single point of a molecule in our DFT code, with a search for lower electronic states, 3 runs (20 to 28 atoms): 35 to 44 s each on 16 vCPUs (AMD EPYC).", "rev-vdW-DF2 single point of a molecule in our DFT code, with a search for lower electronic states, 3 runs (20 to 28 atoms): 24 to 39 s each on 16 vCPUs (AMD EPYC, Intel Xeon).", "RPBE single point of a molecule in our DFT code, with a search for lower electronic states, 3 runs (20 to 28 atoms): 14 to 16 s each on 16 vCPUs (AMD EPYC).", "ωB97M-V single point of a molecule in our DFT code, with a search for lower electronic states (24 atoms): 20 s on one H100.", "r²SCAN+rVV10 single point of the bulk crystal in our DFT code, with a search for lower electronic states (8 atoms): 4 s on 16 vCPUs (AMD EPYC).", "rev-vdW-DF2 single point of the bulk crystal in our DFT code, with a search for lower electronic states (8 atoms): 4 s on 16 vCPUs (AMD EPYC).", "RPBE single point of the bulk crystal in our DFT code, with a search for lower electronic states (8 atoms): 3 s on 16 vCPUs (AMD EPYC).", "HSE06-D3(BJ) single point of the bulk crystal in our DFT code, with a search for lower electronic states (8 atoms): 42 s on 16 vCPUs (AMD EPYC).", "ωB97M-V single point of the bulk crystal in our DFT code, with a search for lower electronic states (8 atoms): 23 s on one H200."]}